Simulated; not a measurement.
{"formula": "C14H8N2", "space_group": "C2/c", "property": "spin–orbit splittings at the band edges", "method": {"name": "r²SCAN with spin–orbit coupling", "program": "dft", "known_error": "In our tests on 11 semiconductors with no atom heavier than tellurium, r²SCAN's split-off energies were typically 5% under the measured ones (in Carrier and Wei, arXiv:cond-mat/0403409), while its gaps are usually too narrow, and its spin splittings have had only one test against measurement (Sakano et al., arXiv:1205.3005)."}, "notes": ["The bands, and so the gap, were made self-consistent with spin–orbit coupling, with no atom moved.", "The crystal has an inversion, which with time reversal keeps every level twofold, so no band's spins are split.", "Coordinates of k are in the reciprocal axes of the conventional cell.", "The remaining notes are on the crystal's structure and ground state.", "In a crystal of molecules, the gap in r²SCAN+rVV10 was typically 35 to 45% narrower than by G₀W₀ in our tests."], "values": {"r²SCAN_gap_without_the_coupling_eV": 3.01, "r²SCAN_gap_with_the_coupling_eV": 3.01, "valence_top_at": "Γ", "conduction_bottom_at": "near k = (0, 0.5, 0)", "valence_spin_splitting_meV": 0, "valence_spin_splitting_coefficient_α_eV_Å": 0, "conduction_spin_splitting_meV": 0, "conduction_spin_splitting_coefficient_α_eV_Å": 0}, "structure": {"cell": {"a": 15.629, "b": 3.778, "c": 16.527, "beta": 102.43}, "sites": [["C", "8f", 0.03, 0.2583, 0.1099], ["C", "8f", 0.0412, 0.4908, 0.7819], ["C", "8f", 0.0444, 0.396, 0.3641], ["C", "8f", 0.1194, 0.3714, 0.7633], ["C", "8f", 0.1229, 0.4019, 0.424], ["C", "8f", 0.1971, 0.366, 0.8229], ["C", "8f", 0.1992, 0.4801, 0.9032], ["H", "8f", 0.119, 0.2741, 0.7016], ["H", "8f", 0.1222, 0.3107, 0.486], ["H", "8f", 0.2566, 0.2698, 0.8069], ["H", "8f", 0.2603, 0.4747, 0.9487], ["N", "8f", 0.0879, 0.1389, 0.0856]], "relaxed_in": "r²SCAN+rVV10", "starting_structure": "a measured one from the Crystallography Open Database"}, "ground_state": {"method": "r²SCAN+rVV10", "program": "dft", "energy_above_hull_meV_per_atom": 256, "magnetic_order": "none"}, "notes_on_the_results": {"notes": ["Without the coupling, neither edge is a threefold level that lies clear of the other bands, so no split-off energy is given.", "The remaining notes are on the crystal's structure and ground state.", "Its volume ends 6% smaller than in the measured structure from which it began. The calculation leaves out thermal and zero-point expansion."]}, "run_times": {"this_property": ["r²SCAN single point, 2 runs (48 atoms): 5 s (24 k-points) and 8 s (80 k-points) on 16 vCPUs (Intel Xeon).", "r²SCAN single point with band energies, 2 runs (48 atoms, 24 k-points): 7 s (bands at 18 k-points) and 21 s (bands at 63 k-points) on 16 vCPUs (Intel Xeon).", "r²SCAN+SOC single point with band energies (48 atoms, 24 k-points, with a search for the band edges over many further k-points): 23 s on 16 vCPUs (Intel Xeon).", "Together these used 17 vCPU-minutes."]}}